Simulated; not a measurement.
{"formula": "SrCoAsO6", "space_group": "P312", "property": "electronic permittivity and Born charges", "method": {"name": "HSE06 perturbation theory, with the ions held, on the structure from r²SCAN+U (U = 2.3 eV on Co), in its magnetic order and averaged over that order's domains", "program": "dft", "known_error": "In our tests of HSE06 on 15 magnetic insulators, beside four in which it gave no value or didn't finish, the electronic permittivity was typically 6% from the measured one, and no crystal's mean error was much over 10%, except in two compounds of Eu, whose values were 20 and 51% too high."}, "notes": ["The indices and the reflectance, at normal incidence, hold well below the gap and above the vibrations, and the polarisability is by Clausius and Mossotti's relation. A single permittivity is a mean over directions, and the single index and the reflectance follow from the mean electronic permittivity. The principal indices are listed lowest first, and the birefringence is their spread.", "Tensors have x along a and y in the plane of a and b, and a Born tensor is that of the atom at its site's listed position, with a row for each direction of the field.", "The structure's stability wasn't tested in HSE06.", "The remaining notes are on the crystal's structure and ground state.", "In our tests on oxides, the gap in r²SCAN with a U missed measured ones by 0.5 eV on average, and was about as often too wide as too narrow.", "r²SCAN+U can choose the wrong magnetic order, or give one to a crystal that really has none."], "caution": "Some of these results are doubtful; see the notes after them.", "structure": {"cell": {"a": 4.875, "c": 5.413}, "sites": [["Sr", "1a", 0, 0, 0], ["Co", "1d", "1/3", "2/3", 0.5], ["As", "1f", "2/3", "1/3", 0.5], ["O", "6l", 0.3896, 0.0032, 0.3073]], "relaxed_in": "r²SCAN+U (U = 2.3 eV on Co)", "starting_structure": "a calculated one from the Alexandria database"}, "values": {"electronic_permittivity": 5.23, "refractive_index": 2.29, "principal_refractive_indices": [1.84, 2.481, 2.481], "birefringence": 0.641, "reflectance_below_the_gap": 0.153, "electronic_polarisability_Å3_per_formula_unit": 15.6, "electronic_permittivity_tensor": [[6.15, 0, 0], [0, 6.15, 0], [0, 0, 3.39]], "born_charges_e": [{"site": "Sr", "mean": 2.92, "tensor": [[2.5, 0, 0], [0, 2.5, 0], [0, 0, 3.78]]}, {"site": "Co", "mean": 3.7, "tensor": [[4.62, 0, 0], [0, 4.62, 0], [0, 0, 1.87]]}, {"site": "As", "mean": 4.61, "tensor": [[6.44, 0, 0], [0, 6.44, 0], [0, 0, 0.94]]}, {"site": "O", "mean": -1.87, "tensor": [[-1.4, 0.75, -0.35], [0.35, -3.12, 0.6], [-0.45, 0.26, -1.1]]}]}, "ground_state": {"method": "r²SCAN+U", "program": "dft", "energy_above_hull_meV_per_atom": 136, "magnetic_order": "antiferromagnetic"}, "notes_on_the_results": {"notes": ["Where the gap without exact exchange is narrow or closed, as it is here, HSE06's electronic permittivity can be far off."]}, "run_times": {"this_property": ["HSE06 single point (18 atoms, 36 k-points, spin-polarised): 13 min on 16 vCPUs (Intel Xeon).", "HSE06 DFPT permittivity and Born charges with their ground state (18 atoms, 36 k-points, further k-points of its own for the field's response, spin-polarised): 7.9 min on 32 vCPUs (Intel Xeon).", "Together these used 7.7 vCPU-hours."]}}